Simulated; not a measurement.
{"formula": "Rh2AuAl8", "space_group": "C2/m", "property": "relaxed structure and formation energy", "method": {"name": "r²SCAN", "program": "dft", "known_error": "On alloys and other crystals with few anions or none in our tests, it missed measured formation enthalpies by 0.05 eV per atom and volumes by 1.5% on average. Its competing phases and elements may have used any of our builds. Put on one zero, their energies agreed within 0.13 meV per atom in nine of ten, but about one magnetic run in fifty ended in another state."}, "notes": ["A learned potential took the relaxation's first steps, and DFT finished it. No distortion of lower symmetry was looked for, except any that an order of spins or orbitals brings, so the crystal may be unstable against one.", "The values with spin–orbit coupling rest on a further run, with no atom moved. All the others leave it out.", "The hull is built from a list of measured and predicted phases of these elements, in the same method. Most of those were relaxed by a learned potential and then loosely by DFT, which in a few left the potential's cell as it was.", "In our tests the cohesive energies of 22 transition metals missed by 0.4 eV per atom on average, and a compound carries its elements' errors in proportion.", "The states at the Fermi level are averaged over about 0.1 eV.", "A label such as Al1 counts that element's sites, in the structure's order.", "The formation energy is relative to fcc Rh, fcc Au and fcc Al.", "Our list of phases has no other structure of this formula, so none was compared."], "values": {"formation_energy_eV_per_atom": -0.529, "energy_above_hull_meV_per_atom": 112, "cohesive_energy_eV_per_atom": 4.44, "band_gap_eV": 0.0, "states_at_fermi_level_per_eV_per_atom": 0.18, "unenhanced_sommerfeld_coefficient_mJ_per_K2_per_mol_of_atoms": 0.43, "density_g_per_cm3": 6.08, "volume_Å3_per_atom": 15.37, "magnetic_order": "none", "formation_energy_with_spin_orbit_eV_per_atom": -0.536, "band_gap_with_spin_orbit_eV": 0.0, "states_at_fermi_level_with_spin_orbit_per_eV_per_atom": 0.18, "dimensions_of_bonding": 3, "is_polar": false, "nearest_neighbours_Å": {"Al–Al": 2.43, "Rh–Al": 2.52, "Au–Al": 2.61}, "neighbours": {"Rh": "10 Al at 2.52 to 2.74 Å", "Au": "12 Al at 2.61 to 3.09 Å [icosahedron]", "Al1": "2 Rh at 2.69 Å, 2 Au at 2.79 Å and 9 Al at 2.91 to 3.17 Å", "Al2": "8 Al (2 at 2.43 to 2.46 and 6 at 2.96 to 3.16 Å), 2 Rh at 2.52 Å and 2 Au at 2.61 and 3.09 Å", "Al3": "9 Al at 2.53 to 3.17 Å, 3 Rh (1 at 2.53, 1 at 2.67 and 1 at 2.74 Å) and 1 Au at 2.83 Å"}, "lowest_mixture_of_other_formulas": [{"formula": "Rh2Al5", "space_group": "P6_3/mmc", "share_of_atoms": 0.477, "formation_energy_eV_per_atom": -0.797, "structure_is_from": "the Materials Project"}, {"formula": "AuAl2", "space_group": "Fm-3m", "share_of_atoms": 0.273, "formation_energy_eV_per_atom": -0.483, "structure_is_from": "the Materials Project"}, {"formula": "Rh2Al9", "space_group": "P2_1/c", "share_of_atoms": 0.25, "formation_energy_eV_per_atom": -0.517, "structure_is_from": "the Materials Project"}], "energy_above_that_mixture_meV_per_atom": 112}, "structure": {"cell": {"a": 6.984, "b": 13.739, "c": 4.759, "beta": 132.23}, "sites": [["Rh", "4g", 0, 0.3391, 0], ["Au", "2a", 0, 0, 0], ["Al", "4h", 0, 0.1065, 0.5], ["Al", "4i", 0.4458, 0, 0.6984], ["Al", "8j", 0.2443, 0.3182, 0.7494]], "relaxed_in": "r²SCAN", "before_relaxation": {"source": "a calculated one from the Alexandria database", "space_group": "C2/m", "cell": {"a": 7.045, "b": 13.87, "c": 4.808, "beta": 132.49}, "sites": [["Rh", "4g", 0, 0.3393, 0], ["Au", "2a", 0, 0, 0], ["Al", "4h", 0, 0.1053, 0.5], ["Al", "4i", 0.4546, 0, 0.7059], ["Al", "8j", 0.2445, 0.3177, 0.7485]]}}, "notes_on_the_results": {"notes": ["No moments survive from a start with parallel spins."]}, "run_times": {"relaxation_and_ground_state": ["The learned potential PET-MAD, first guess at the structure, which DFT may not use (11 atoms): 14 s on 4 vCPUs (AMD EPYC).", "r²SCAN single point, 2 runs (11 atoms): 12 s (192 k-points, light settings) and 20 s (60 k-points, spin-polarised) on 4 vCPUs (Intel Xeon).", "r²SCAN single point, 2 runs (11 atoms): 5 s (192 k-points, spin-polarised, light settings) and 6 s (540 k-points) on 16 vCPUs (AMD EPYC).", "r²SCAN relaxation, 2 runs (11 atoms, 5 steps): 7 s (240 k-points) and 11 s (540 k-points) on 16 vCPUs (AMD EPYC).", "r²SCAN single point with band energies (11 atoms, 256 k-points, bands at 409 k-points): 15 s on 16 vCPUs (Intel Xeon).", "r²SCAN single point with density of states (11 atoms, 144 k-points, 1,152-point k-mesh for the density of states): 7 s on 16 vCPUs (AMD EPYC).", "r²SCAN+SOC single point with density of states (11 atoms, 144 k-points, 1,152-point k-mesh for the density of states): 16 s on 16 vCPUs (AMD EPYC).", "Together these used 21 vCPU-minutes."]}}